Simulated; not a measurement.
{"formula": "Sc2O2Te", "space_group": "I4/mmm", "property": "band gap", "method": {"name": "HSE06, without phonons or spin–orbit coupling, but for the values that name the coupling", "program": "dft", "known_error": "In our tests on 27 semiconductors to which it gave under 1 eV, HSE06 missed the measured gap by 0.2 eV on average."}, "notes": ["HSE06's band edges were sought on its k-mesh, at points where the ground state's bands lie at or near their edges, and where its own levels pointed to a narrower gap. So a place that symmetry doesn't fix is usually taken from those bands, and is only rough.", "The change that spin–orbit coupling makes to the gap is from HSE06 made self-consistent with it.", "Coordinates of k are in the reciprocal axes of the conventional cell."], "caution": "The crystal's structure or ground state is in some doubt; see the notes after the results.", "values": {"band_gap_eV": 0.55, "gap_type": "indirect", "valence_top_at": "near k = (0.44, 0, 0)", "conduction_bottom_at": "zone-boundary point k = (0.5, 0.5, 0)", "least_direct_gap_eV": 2.49, "least_direct_gap_at": "zone-boundary point k = (0.5, 0.5, 0)", "band_gap_with_spin_orbit_eV": 0.55, "least_direct_gap_with_spin_orbit_eV": 2.46}, "structure": {"cell": {"a": 3.712, "c": 11.776}, "sites": [["Sc", "4e", 0, 0, 0.3325], ["O", "4d", 0, 0.5, 0.25], ["Te", "2a", 0, 0, 0]], "relaxed_in": "r²SCAN", "starting_structure": "a calculated one from the Alexandria database"}, "ground_state": {"method": "r²SCAN", "program": "dft", "energy_above_hull_meV_per_atom": 47, "band_gap_eV": 0.36, "band_gap_with_spin_orbit_eV": 0.36, "magnetic_order": "none"}, "notes_on_the_results": {"notes": ["The remaining notes are on the crystal's structure and ground state.", "Learned potentials relaxed some other structures of this formula and put them higher, and DFT didn't calculate them, so one may still be lower."]}, "run_times": {"this_property": ["HSE06 single point with band energies, 2 runs (5 atoms): 7 s (75 k-points, bands at 2 k-points) and 11 s (243 k-points, bands at 4 k-points) on 16 vCPUs (AMD EPYC).", "HSE06+SOC single point with band energies (5 atoms, 75 k-points, bands at 2 k-points): 29 s on 16 vCPUs (AMD EPYC).", "Together these used 13 vCPU-minutes."]}}